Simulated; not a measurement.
{"formula": "Nb4Ga2N", "space_group": "Pbam", "property": "relaxed structure and formation energy", "method": {"name": "r²SCAN", "program": "dft", "known_error": "On alloys and other crystals with few anions or none in our tests, it missed measured formation enthalpies by 0.05 eV per atom and volumes by 1.5% on average. Its competing phases and elements may have used any of our builds. Put on one zero, their energies agreed within 0.13 meV per atom in nine of ten, but about one magnetic run in fifty ended in another state."}, "notes": ["A learned potential took the relaxation's first steps, and DFT finished it. No distortion of lower symmetry was looked for, except any that an order of spins or orbitals brings, so the crystal may be unstable against one.", "The hull is built from a list of measured and predicted phases of these elements, in the same method. Most of those were relaxed by a learned potential and then loosely by DFT, which in a few left the potential's cell as it was.", "In our tests the cohesive energies of 22 transition metals missed by 0.4 eV per atom on average, and a compound carries its elements' errors in proportion.", "The states at the Fermi level are averaged over about 0.1 eV.", "A label such as Nb1 counts that element's sites, in the structure's order.", "The formation energy is relative to bcc Nb, α-Ga and N₂ molecules.", "Our list of phases has no other structure of this formula, so none was compared."], "structure": {"cell": {"a": 7.201, "b": 9.899, "c": 3.086}, "sites": [["Nb", "4g", 0.1795, 0.0793, 0], ["Nb", "4h", 0.1381, 0.8037, 0.5], ["Ga", "4g", 0.0615, 0.372, 0], ["N", "2b", 0, 0, 0.5]], "relaxed_in": "r²SCAN", "before_relaxation": {"source": "a calculated one from the Alexandria database", "space_group": "Pbam", "cell": {"a": 7.225, "b": 9.943, "c": 3.125}, "sites": [["Nb", "4g", 0.1786, 0.0796, 0], ["Nb", "4h", 0.1387, 0.8035, 0.5], ["Ga", "4g", 0.0613, 0.3713, 0], ["N", "2b", 0, 0, 0.5]]}}, "values": {"formation_energy_eV_per_atom": -0.586, "energy_above_hull_meV_per_atom": 130, "cohesive_energy_eV_per_atom": 5.76, "band_gap_eV": 0.0, "states_at_fermi_level_per_eV_per_atom": 0.42, "unenhanced_sommerfeld_coefficient_mJ_per_K2_per_mol_of_atoms": 0.99, "density_g_per_cm3": 7.93, "volume_Å3_per_atom": 15.71, "magnetic_order": "none", "dimensions_of_bonding": 3, "is_polar": false, "nearest_neighbours_Å": {"Nb–N": 2.16, "Ga–Ga": 2.69}, "neighbours": {"Nb1": "2 N at 2.16 Å (91° apart), 3 Ga (1 at 2.77, 1 at 2.79 and 1 at 3.02 Å) and 9 Nb at 2.99 to 3.15 Å", "Nb2": "1 N at 2.18 Å, 4 Ga (2 at 2.73 and 2 at 2.74 Å) and 8 Nb at 2.99 to 3.15 Å", "Ga": "3 Ga (1 at 2.69 and 2 at 3.09 Å) and 7 Nb at 2.73 to 3.02 Å", "N": "6 Nb (4 at 2.16 and 2 at 2.18 Å) [NNb₆ octahedron]"}, "lowest_mixture_of_other_formulas": [{"formula": "Nb10Ga6N", "space_group": "P-31m", "share_of_atoms": 0.809, "formation_energy_eV_per_atom": -0.571, "structure_is_by_analogy": true}, {"formula": "NbN", "space_group": "P-62m", "share_of_atoms": 0.191, "formation_energy_eV_per_atom": -1.338, "structure_is_by_analogy": true}], "energy_above_that_mixture_meV_per_atom": 130}, "notes_on_the_results": {"notes": ["No lower state came from starting with parallel spins."]}, "run_times": {"relaxation_and_ground_state": ["The learned potential PET-MAD, first guess at the structure, which DFT may not use (14 atoms): 12 s on 4 vCPUs (AMD EPYC).", "r²SCAN single point, 4 runs (14 atoms): from 13 s (144 k-points, light settings) to 38 s (144 k-points, spin-polarised, light settings) on 4 vCPUs (Intel Xeon), summing to 1.7 min.", "r²SCAN single point (14 atoms, 384 k-points): 14 s on 16 vCPUs (Intel Xeon).", "r²SCAN relaxation (14 atoms, 168 k-points, 6 steps): 13 s on 16 vCPUs (Intel Xeon).", "r²SCAN single point with band energies (14 atoms, 216 k-points, bands at 207 k-points): 16 s on 16 vCPUs (Intel Xeon).", "Together these used 19 vCPU-minutes."]}}